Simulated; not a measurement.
{"formula": "MgAl2Se2S2", "space_group": "R-3m", "property": "Bader charges", "method": {"name": "r²SCAN+rVV10, with Bader's analysis of the density", "program": "our DFT code", "known_error": "In our tests on over 100 crystals, our DFT code's and VASP's mean charges of an element differed by 0.01 e in the median, and by about 0.3 e at most, in perchlorates, where our DFT code's match a calculation with all the electrons."}, "notes": ["A Bader charge is not an oxidation state: in a salt it's usually smaller, and in an alloy it also counts how the atoms share the space.", "Our own script averages the atoms' charges, and gives any maximum of the density on a bond between two like atoms of a non-metal or metalloid to those atoms.", "The remaining notes are on the crystal's structure and ground state.", "The gap in r²SCAN+rVV10 is typically 20 to 30% too narrow, by our tests."], "values": {"mean_charges_e": {"Mg": 1.71, "Al": 2.26, "Se": -1.5, "S": -1.61}, "mean_basin_volumes_Å3": {"Mg": 5.6, "Al": 6.0, "Se": 38.1, "S": 31.5}}, "structure": {"cell": {"a": 3.799, "c": 37.658}, "sites": [["Mg", "3a", 0, 0, 0], ["Al", "6c", 0, 0, 0.2403], ["Se", "6c", 0, 0, 0.1218], ["S", "6c", 0, 0, 0.2977]], "relaxed_in": "r²SCAN+rVV10", "starting_structure": "a calculated one, made by putting other elements into a structure from the Materials Project or the Crystallography Open Database and relaxing it with the learned potential PET-OMat"}, "ground_state": {"method": "r²SCAN+rVV10", "program": "our DFT code", "energy_above_hull_meV_per_atom": 2, "magnetic_order": "none"}, "run_times": {"this_property": ["Our DFT code, r²SCAN+rVV10 single point with Bader charges (7 atoms, 256 k-points): 10 s on 4 vCPUs (AMD EPYC)."]}}